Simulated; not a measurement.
{"formula": "Hf3Ti2Al3", "space_group": "P6_3/mcm", "property": "relaxed structure and formation energy", "method": {"name": "r²SCAN", "program": "dft", "known_error": "On alloys and other crystals with few anions or none in our tests, it missed measured formation enthalpies by 0.05 eV per atom and volumes by 1.5% on average. Its competing phases and elements may have used any of our builds. Put on one zero, their energies agreed within 0.13 meV per atom in nine of ten, but about one magnetic run in fifty ended in another state."}, "notes": ["A learned potential took the relaxation's first steps, and DFT finished it. No distortion of lower symmetry was looked for, except any that an order of spins or orbitals brings, so the crystal may be unstable against one.", "The values with spin–orbit coupling rest on a further run, with no atom moved and the spins started along c. All the others leave it out.", "The hull is built from a list of measured and predicted phases of these elements, in the same method. Most of those were relaxed by a learned potential and then loosely by DFT, which in a few left the potential's cell as it was.", "In our tests the cohesive energies of 22 transition metals missed by 0.4 eV per atom on average, and a compound carries its elements' errors in proportion.", "The states at the Fermi level are averaged over about 0.1 eV.", "The formation energy is relative to hcp Hf, ω-Ti (lower in r²SCAN than its usual form) and fcc Al.", "Our list of phases has no other structure of this formula, so none was compared.", "r²SCAN can give a metal moments that are too large, or that the real one lacks, and can choose the wrong order."], "values": {"formation_energy_eV_per_atom": -0.388, "energy_above_hull_meV_per_atom": 14, "cohesive_energy_eV_per_atom": 5.29, "band_gap_eV": 0.0, "states_at_fermi_level_per_eV_per_atom": 0.86, "unenhanced_sommerfeld_coefficient_mJ_per_K2_per_mol_of_atoms": 2.03, "density_g_per_cm3": 7.91, "volume_Å3_per_atom": 18.68, "magnetic_order": "antiferromagnetic", "kind_of_order_is_decided_in_this_method": true, "net_moment_μB_per_formula_unit": 0.0, "formation_energy_with_spin_orbit_eV_per_atom": -0.39, "band_gap_with_spin_orbit_eV": 0.0, "states_at_fermi_level_with_spin_orbit_per_eV_per_atom": 0.86, "dimensions_of_bonding": 3, "is_polar": false, "nearest_neighbours_Å": {"Ti–Ti": 2.71, "Ti–Al": 2.78, "Hf–Al": 2.81}, "neighbours": {"Hf": "5 Al (2 at 2.81, 1 at 2.87 and 2 at 3.02 Å), 6 Hf (2 at 3.28 and 4 at 3.30 Å) and 4 Ti at 3.40 Å", "Ti": "2 Ti at 2.71 Å, 6 Al at 2.78 Å and 6 Hf at 3.40 Å", "Al": "4 Ti at 2.78 Å, 5 Hf (2 at 2.81, 1 at 2.87 and 2 at 3.02 Å) and 2 Al at 3.11 Å"}, "lowest_mixture_of_other_formulas": [{"formula": "Hf4Al3", "space_group": "P6/mmm", "share_of_atoms": 0.613, "formation_energy_eV_per_atom": -0.446, "structure_is_from": "the Materials Project"}, {"formula": "Ti3Al", "space_group": "P6_3/mmc", "share_of_atoms": 0.3, "formation_energy_eV_per_atom": -0.296, "structure_is_from": "the Materials Project"}, {"formula": "Hf2Ti2Al3", "space_group": "P6/mmm", "share_of_atoms": 0.087, "formation_energy_eV_per_atom": -0.457, "structure_is_by_analogy": true}], "energy_above_that_mixture_meV_per_atom": 14}, "structure": {"cell": {"a": 7.987, "c": 5.41}, "sites": [["Hf", "6g", 0.2368, 0, 0.25], ["Ti", "4d", "1/3", "2/3", 0], ["Al", "6g", 0.5956, 0, 0.25]], "relaxed_in": "r²SCAN", "before_relaxation": {"source": "a calculated one, made by putting other elements into a structure from the Materials Project or the Crystallography Open Database and relaxing it with the learned potential PET-OMat", "space_group": "P6_3/mcm", "cell": {"a": 8.001, "c": 5.422}, "sites": [["Hf", "6g", 0.2385, 0, 0.25], ["Ti", "4d", "1/3", "2/3", 0], ["Al", "6g", 0.5961, 0, 0.25]]}}, "run_times": {"relaxation_and_ground_state": ["The learned potential PET-MAD, first guess at the structure, which DFT may not use (16 atoms): 16 s on 4 vCPUs (AMD EPYC).", "r²SCAN single point, 14 runs: from 10 s (16 atoms, 175 k-points, light settings) to 3.0 min (32 atoms, 144 k-points, spin-polarised, light settings) on 4 vCPUs, summing to 17 min.", "r²SCAN single point (32 atoms, 126 k-points, spin-polarised, light settings): 4 s on one H100 GPU.", "r²SCAN relaxation, 2 runs (16 atoms, spin-polarised): 25 s (175 k-points, 5 steps) and 51 s (441 k-points, 3 steps) on 16 vCPUs (AMD EPYC).", "r²SCAN single point, 5 runs (spin-polarised, light settings): from 73 s (16 atoms, 175 k-points) to 13 min (32 atoms, 126 k-points) on 4 vCPUs, summing to 31 min.", "r²SCAN single point with band energies (16 atoms, 441 k-points, bands at 96 k-points, spin-polarised): 58 s on 16 vCPUs (AMD EPYC).", "r²SCAN single point with density of states (16 atoms, 96 k-points, 768-point k-mesh for the density of states, spin-polarised): 2.0 min on 4 vCPUs (Intel Xeon Platinum 8488C).", "r²SCAN+SOC single point with density of states (16 atoms, 96 k-points, 768-point k-mesh for the density of states): 21 s on one H100 GPU.", "Together these used 4.0 vCPU-hours and 25 s of an H100."]}}